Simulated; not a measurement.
{"formula": "CaHfTi2O7", "space_group": "P-1", "property": "point defect", "of": {"defect": "Al on Hf's site", "site": ["Hf", "2i", 0.4993, 0.7551, 0.9739]}, "method": {"name": "HSE06 supercell at one k-point, with the atoms held where r²SCAN left them after a search in PBEsol, and corrected for its size", "program": "VASP 6.6.1, with our DFT code for the band gap and the permittivities, and pydefect 0.10.1 for the correction"}, "notes": ["VASP then ran HSE06 on six of the defect's structures and on the perfect cell, with the atoms held. Those are the states that were stable in r²SCAN or might become so, and the hybrid hasn't tested any other charge. The valence-band top is the perfect cell's highest level, moved by r²SCAN's step from its k-point to the true top, and the gap of 4.6 eV is HSE06's by our DFT code. These values leave out spin–orbit coupling, which hardly changes the ground state's gap.", "This Al has no valence electron left to give once the defect's charge is −1, so at +1 and +3 the further holes are on the host's atoms. Only the nearest neighbours are listed, so longer bonds may be left out.", "In such a compound of Ti, HSE06's gap may be too wide as well as too narrow, and the levels' depths err with it.", "The remaining notes are on the crystal's structure and ground state.", "In a wide-gap oxide of Ti, V, Nb, Ta, Mo or W, the gap in r²SCAN is typically 0 to 15% below the measured edge of absorption, by our tests."], "caution": "Some of these results are doubtful; see the notes after them.", "structure": {"cell": {"a": 7.188, "b": 7.216, "c": 11.335, "alpha": 81.03, "beta": 80.87, "gamma": 60.64}, "sites": [["Ca", "2i", 0.0002, 0.2451, 0.0095], ["Ca", "2i", 0.2527, 0.4995, 0.4998], ["Hf", "2i", 0.2544, 0.9989, 0.4756], ["Hf", "2i", 0.4993, 0.7551, 0.9739], ["Ti", "2i", 0.0838, 0.4774, 0.2531], ["Ti", "2i", 0.1272, 0.8768, 0.2454], ["Ti", "2i", 0.3589, 0.6341, 0.7475], ["Ti", "2i", 0.374, 0.1287, 0.7515], ["O", "2i", 0.0381, 0.882, 0.4178], ["O", "2i", 0.0666, 0.2226, 0.7858], ["O", "2i", 0.0775, 0.838, 0.7825], ["O", "2i", 0.1111, 0.3256, 0.4015], ["O", "2i", 0.1655, 0.3927, 0.1032], ["O", "2i", 0.2111, 0.8764, 0.0706], ["O", "2i", 0.2444, 0.4458, 0.7219], ["O", "2i", 0.2991, 0.5553, 0.2784], ["O", "2i", 0.3397, 0.9248, 0.2933], ["O", "2i", 0.3774, 0.1166, 0.5823], ["O", "2i", 0.3798, 0.705, 0.5734], ["O", "2i", 0.3808, 0.1247, 0.9207], ["O", "2i", 0.3841, 0.5344, 0.9163], ["O", "2i", 0.4438, 0.8353, 0.792]], "relaxed_in": "r²SCAN", "starting_structure": "a guess, made by putting other elements into another crystal's structure, and relaxing or resizing it with learned potentials"}, "values": {"host_band_gap_eV": 4.63, "stable_charges": [3, 1, -1], "further_charges_may_be_stable": true, "transition_levels": [{"charges": "+3/+1", "above_valence_band_eV": 1.27, "below_conduction_band_eV": 3.36}, {"charges": "+1/-1", "above_valence_band_eV": 1.52, "below_conduction_band_eV": 3.11}]}, "ground_state": {"method": "r²SCAN", "program": "our DFT code", "energy_above_hull_meV_per_atom": 0, "magnetic_order": "none"}, "notes_on_the_results": {"notes": ["Charges from +3 to −1 were calculated, in a supercell of 132 atoms whose images lie 12.4 Å apart. There, at one mean-value k-point, away from Γ, VASP relaxed 18 defect structures with PBEsol, and then, with r²SCAN, the best at each charge that the defect held. A relaxation stops, often at its first step in the second functional, once it is predicted to gain under 4 meV more in the first or 8 meV in the second, and that gain is counted. One that runs out of steps may have up to 50 meV left. The size correction (after Kumagai and Oba) uses a static permittivity of 37 to 56 by axis. Of two sites it is on the one that is lowest at a charge of −1, by 0.23 eV in PBEsol. Its other charges were started only there, and on another site its levels may differ.", "As the Fermi level rises through the gap, the defect's charge goes from +3 to +1, then −1. (+3/+1) lies 1.27 eV above the valence-band top and 3.36 eV below the conduction-band bottom. It takes more than one electron at once, but there the charge +2 lies 0.07 eV higher, so near that a negative U isn't shown. (+1/−1) lies 1.52 eV above the valence-band top and 3.11 eV below the conduction-band bottom. It takes more than one electron at once (negative U), and there the charge 0 lies 0.41 eV higher.", "Counting from the valence-band top, the study from r²SCAN's energies, in the same gap, has (+3/+2) at 1.03 eV; (+2/+1) at 1.23 eV; (+1/−1) at 1.35 eV.", "At a charge of −1, it has 5 O at 1.85 to 2.05 Å, where Hf had 7 O at 2.02 to 2.37 Å (of which 2 O are now 2.75 to 2.86 Å away), and lies 0.3 Å off the site. At a charge of +1, it has 6 O at 1.86 to 2.09 Å, where Hf had 7 O at 2.02 to 2.37 Å (of which 1 O is now 2.80 Å away), and lies 0.4 Å off the site, and one O atom has moved 1.0 Å off its site, and two O have formed a bond of 1.51 Å. At a charge of +3, it has 6 O at 1.84 to 2.13 Å, where Hf had 7 O at 2.02 to 2.37 Å (of which 1 O is now 3.05 Å away), and lies 0.7 Å off the site, and one O atom has moved 1.3 Å off its site, and two O have formed a bond of 1.48 Å.", "At a charge of +2, HSE06 leaves a force of 1.5 eV/Å, net of any in the perfect cell, on an atom of a localised state that misses being stable by 0.07 eV, so that state might gain up to some tenths of an eV by relaxing."], "on_the_method": {"known_error": "Only two deep acceptors' levels were checked, which were 0.06 and 0.13 eV deeper than measured."}}, "run_times": {"this_property": ["Our DFT code, r²SCAN single point (44 atoms, 24 k-points): 7 s on 16 vCPUs (AMD EPYC).", "Our DFT code, HSE06 single point with band energies (44 atoms, 12 k-points, bands at 5 k-points): 4.2 min on 16 vCPUs (AMD EPYC).", "Our DFT code, r²SCAN single point with band energies (44 atoms, 48 k-points, bands at 4 k-points): 13 s on 16 vCPUs (AMD EPYC).", "Our DFT code, r²SCAN DFPT Γ-point phonons, permittivity and Born charges with their ground state (44 atoms, 24 k-points, further k-points of its own for the field's response): 12 min on 16 vCPUs (Intel Xeon).", "pydefect, finite-size charge corrections, 34 runs: 2 to 4 s each on 4 vCPUs, summing to 85 s.", "Its runs, timed or not, include those on the perfect crystal, and the semilocal search for the defect's structures."]}}